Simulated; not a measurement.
{"formula": "TiSb2", "space_group": "I4/mcm", "property": "Seebeck coefficient against doping and temperature", "of": {"carriers": "holes"}, "method": {"name": "Boltzmann equation at a constant relaxation time, on r²SCAN's bands with spin–orbit coupling", "program": "The DFT code and BoltzTraP2 26.3.1", "known_error": "In our tests on six undoped semimetals at 300 K, it had the wrong sign in four, and missed the measured coefficients by 9 to 177 μV/K. In later tests with the DFT code on ScAs and WSi₂, whose bands overlap by over 1 eV, it had the right signs, and missed their small coefficients by up to 7 μV/K. Our only test on a doped crystal whose bands overlap by over 0.1 eV in r²SCAN was Cu₃SbSe₄, which is really a semiconductor, and there it missed measured coefficients by up to 340 μV/K."}, "notes": ["Each mass is that of one parabolic band with as many holes and the same conductivity or Seebeck coefficient. Those are of the holes alone, and count the undoped crystal's own among them.", "The values without an axis are for grains of all orientations side by side.", "While one sign of carrier conducts, the coefficient depends on how the relaxation time changes with energy, and not on its length. The second set of values has scattering in proportion to the density of states, which in doped crystals missed measurements by more, nearly always falling short, and sometimes had the wrong sign. Among undoped semimetals it had the measured sign in CoSi, NbP, NbAs, TaAs and ScAs, but on r²SCAN's bands not in Fe₂VAl.", "Doping only moves the Fermi level in the static crystal's bands, which is crude at 10²¹ per cm³. Phonon drag and polarons are left out, and whether the crystal can be so doped or so heated isn't calculated."], "caution": "Some of these results are doubtful; see the notes after them.", "values": {"net_doping_per_cm3": [1e+18, 1e+19, 1e+20, 1e+21], "seebeck_coefficient_microvolt_per_K": {"300 K": [-21, -21, -19, 32], "600 K": [-27, -26, -21, 49], "900 K": [-14, -13, -8, 52]}, "seebeck_coefficient_with_scattering_by_density_of_states_microvolt_per_K": {"300 K": [9, 9, 6, 3], "600 K": [18, 18, 17, 12], "900 K": [21, 21, 21, 18]}, "seebeck_coefficient_by_axis_microvolt_per_K": {"a": {"300 K": [-10, -10, -7, 24], "600 K": [-14, -14, -9, 38], "900 K": [-9, -8, -4, 40]}, "c": {"300 K": [-41, -41, -41, 56], "600 K": [-49, -49, -44, 72], "900 K": [-23, -22, -14, 73]}}, "conductivity_over_relaxation_time_1e18_per_ohm_m_s": {"300 K": [48, 48, 46, 47], "600 K": [52, 52, 51, 56], "900 K": [62, 62, 61, 67]}, "conductivity_over_relaxation_time_by_axis_1e18_per_ohm_m_s": {"a": {"300 K": [46, 46, 45, 53], "600 K": [51, 50, 50, 57], "900 K": [59, 59, 58, 64]}, "c": {"300 K": [53, 53, 49, 37], "600 K": [55, 55, 53, 54], "900 K": [68, 68, 67, 74]}}, "undoped_seebeck_coefficient_microvolt_per_K": {"300 K": -22, "600 K": -27, "900 K": -14}, "undoped_seebeck_coefficient_with_scattering_by_density_of_states_microvolt_per_K": {"300 K": 9, "600 K": 18, "900 K": 21}, "undoped_seebeck_coefficient_by_axis_microvolt_per_K": {"a": {"300 K": -10, "600 K": -14, "900 K": -9}, "c": {"300 K": -41, "600 K": -49, "900 K": -23}}, "undoped_conductivity_over_relaxation_time_1e18_per_ohm_m_s": {"300 K": 48, "600 K": 52, "900 K": 62}, "undoped_conductivity_over_relaxation_time_by_axis_1e18_per_ohm_m_s": {"a": {"300 K": 46, "600 K": 51, "900 K": 59}, "c": {"300 K": 53, "600 K": 55, "900 K": 68}}, "undoped_carriers_of_each_sign_per_cm3": {"300 K": 3.5e+20, "600 K": 4.7e+20, "900 K": 6.7e+20}, "fermi_level_below_the_valence_band_top_eV": {"300 K": [0.58, 0.58, 0.59, 0.73], "600 K": [0.6, 0.6, 0.61, 0.72], "900 K": [0.61, 0.61, 0.62, 0.71]}, "conductivity_mass_in_electron_masses": {"300 K": [0.47, 0.47, 0.49, 0.65], "600 K": [0.53, 0.53, 0.54, 0.63], "900 K": [0.58, 0.58, 0.58, 0.64]}, "seebeck_mass_in_electron_masses": {"300 K": [0.45, 0.46, 0.51, 1.7], "600 K": [0.76, 0.77, 0.83, 1.6], "900 K": [1.1, 1.1, 1.2, 1.6]}, "highest_power_factor_over_relaxation_time_1e10_W_per_m_K2_s": {"300 K": 4.9, "600 K": 13, "900 K": 18}, "doping_at_that_power_factor_per_cm3": {"300 K": 1e+21, "600 K": 1e+21, "900 K": 1e+21}, "seebeck_coefficient_at_that_power_factor_microvolt_per_K": {"300 K": 32, "600 K": 49, "900 K": 52}, "overlap_of_these_bands_eV": 0.74}, "structure": {"cell": {"a": 6.695, "c": 5.804}, "sites": [["Ti", "4a", 0, 0, 0.25], ["Sb", "8h", 0.1518, 0.6518, 0]], "relaxed_in": "r²SCAN", "starting_structure": "a measured one from the Crystallography Open Database"}, "ground_state": {"method": "r²SCAN", "program": "dft", "energy_above_hull_meV_per_atom": 0, "magnetic_order": "none"}, "notes_on_the_results": {"notes": ["The undoped crystal's own electrons and holes change the coefficient by 10 μV/K or more up to 10²¹ per cm³ at 300 K, up to 10²¹ at 600 K and up to 10²¹ at 900 K, and the second set's often at heavier doping and lower temperature too. Those values, of which some even have their sign reversed, hang on the overlap, and on giving electrons and holes the same relaxation time. HSE06 gives these bands no gap.", "The bands have an overlap of 0.74 eV, against an overlap of 0.72 eV without spin–orbit coupling. A narrow gap or an overlap can change much with the method, and these results with it.", "Within 0.3 eV of their top, the valence bands have maxima at the zone-boundary point k = (1, 0, 0) (one valley). Here k is in the reciprocal axes of the conventional cell. Valleys with a barrier of under 15 meV between them count as one.", "BoltzTraP2 interpolated the bands from 741 k-points that symmetry leaves distinct, and misses further points in and around the overlap by about 4 meV.", "If the real crystal has a gap, even HSE06 may leave it too narrow or closed, since the structure was relaxed without one, which can move the bonds that set it.", "The undoped values hang on the overlap, and the coefficient above all on the assumption that electrons and holes have the same relaxation time. At 300, 600 and 900 K the two sets disagree even in its sign, so the bands alone don't settle it.", "The highest power factor is sought among the dopings of 10¹⁷ to 10²¹ per cm³ that give the coefficient the carriers' own sign, and leave the Fermi level within 0.5 eV of the overlap. At 300, 600 and 900 K it is still rising at one of those limits. At 300, 600 and 900 K its coefficient is under 100 μV/K in size, so the carriers' own conduction of heat would leave a poor thermoelectric.", "The remaining notes are on the crystal's structure and ground state.", "Learned potentials relaxed some other structures of this formula and put them higher, and DFT didn't calculate them, so one may still be lower."]}, "run_times": {"this_property": ["r²SCAN+SOC single point with band energies, 4 runs (6 atoms, 360 k-points): from 15 s (bands at 40 k-points) to 22 s (bands at 251 k-points) on 16 vCPUs (AMD EPYC), summing to 78 s.", "BoltzTraP2, band interpolation and Boltzmann transport (6 atoms, 11 bands, 741 irreducible k-points): 28 s on 4 vCPUs (Intel Xeon).", "BoltzTraP2, band interpolation and search for valleys (6 atoms, 11 bands, 741 irreducible k-points): 22 s on 4 vCPUs (Intel Xeon).", "Together these used 24 vCPU-minutes."]}}